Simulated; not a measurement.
{"formula": "NbMnP", "space_group": "P-62m", "property": "optical response and colour of a metal", "method": {"name": "r²SCAN", "program": "dft", "known_error": "In our tests on 21 metals, its reflectance near 633 nm missed the measured one by 4 percentage points in the median, but by 19 to 28 in copper, TiN and AuAl₂, and in an earlier test by 38 in VN."}, "notes": ["The spectrum is that of independent particles, without local fields or spin–orbit coupling. The free electrons' damping isn't calculated, but taken as 0.1 eV. The transitions between bands are smeared by 0.1 eV, and their lifetimes, which would smooth peaks and dips, are left out.", "A reflectance is a flat surface's at normal incidence, and the colour is that of its mirror reflection in daylight. They and ε are means over polarisations. The film is free-standing and has that mean ε, and the sunlight is AM1.5G. The sphere is far smaller than the wavelength, and a value for a range is a mean over photon energy.", "These are the figures of the magnetic order that is given, and can change much with that order. The plasma energy and colour can be far off if the moments are false. Its magnetic order, with its orbitals, has less symmetry than the structure, and so adds to any difference between polarisations. Domains, or warmth, would average that part out.", "The lowest plasmon is taken as the first energy at which ε₁ rises through zero with an ε₂ under 2, or under 5 if that zero is sharp. The strongest peak of energy loss can lie far higher. Over 8 eV ε₁ often grazes zero, so the plasmon can be many eV wide, and another zero could have counted. Its energy hasn't been tested against measurement.", "The remaining notes are on the crystal's structure and ground state.", "r²SCAN can give a metal moments that are too large, or that the real one lacks, and can choose the wrong order."], "caution": "The crystal's structure or ground state is in some doubt; see the notes after the results.", "structure": {"cell": {"a": 6.362, "c": 3.493}, "sites": [["Nb", "3f", 0.409, 0, 0], ["Mn", "3g", 0.75, 0, 0.5], ["P", "1a", 0, 0, 0], ["P", "2d", "1/3", "2/3", 0.5]], "relaxed_in": "r²SCAN", "starting_structure": "a calculated one from the Open Quantum Materials Database"}, "values": {"unscreened_plasma_energy_of_free_electrons_eV": 2.46, "polarisation_of_plasmon_and_onset": "along c", "lowest_plasmon_eV": 21.64, "interband_onset_eV": null, "reflectance_percent": {"450 nm": 52, "550 nm": 54, "633 nm": 57, "650 nm": 57}, "permittivity_at_633_nm": {"ε1": 1.7, "ε2": 26}, "interband_ε2": {"0.5 eV": 86, "0.75 eV": 52, "1 eV": 44, "1.25 eV": 36, "1.5 eV": 31, "2 eV": 25, "3 eV": 15, "5 eV": 9.4}, "colour_CIELAB": {"L*": 79, "a*": 1, "b*": 3, "C*": 3}, "sunlight_absorbed_by_an_opaque_piece_percent": 42, "daylight_through_a_10_nm_film_percent": 20, "width_of_hyperbolic_range_eV": null, "absorption_of_a_small_sphere_in_water_um2_per_um3": {"400 to 700 nm": 13, "700 to 1350 nm": 4.1}, "mean_interband_ε2_from_800_to_2500_nm": 47}, "ground_state": {"method": "r²SCAN", "program": "dft", "energy_above_hull_meV_per_atom": 24, "magnetic_order": "ferrimagnetic"}, "notes_on_the_results": {"notes": ["The free electrons' plasma energy is 2.46 eV (2.2 across c and 2.8 along c). The plasmon is given for light polarised along c, where the crystal conducts best. That polarisation's ε₁ first rises through zero at 0.27 eV, but with an ε₂ of 129 that is too damped to count as a plasmon. The lowest zero that is sharp, or has little loss, is the plasmon at 21.64 eV.", "For light polarised along c, the ε₂ of the transitions between bands is already over 1 at 0.3 eV, the lowest energy that is looked at, so no onset is given. A clear window, in which it stays under 1 just above the plasmon, is looked for only where the plasmon lies under 5 eV.", "At 633 nm, by axis, ε is 0.60 + 26i across c and 3.8 + 25i along c. Depending on the polarisation, the reflectance runs from 55 to 59%, a contrast of 4 points.", "The absorption of a small sphere of it in water has no strong, clear peak between 0.5 and 5 eV, but rises to 47 μm² per μm³ by 5 eV. The sphere's plasmon needs ε₁ near −3.5 and a small ε₂.", "From 3.87 eV to 5.00 eV, ε₁ is negative for one polarisation and positive for another, and that is the widest of several such stretches. But to count as hyperbolic it has to be larger in size than ε₂ in both, and no such range is 0.05 eV wide. Within that stretch it comes nearest at 4.56 eV, where ε is −0.03 + 10i across c and 1.3 + 9.5i along c.", "The order of its spins splits polarisations that the structure makes alike, so its contrast between polarisations and any hyperbolic range may owe something to that order, and aren't given as values.", "The remaining notes are on the crystal's structure and ground state.", "The crystal lies 24 meV per atom above another structure of this formula, one from the Materials Project in space group Pnma.", "A non-collinear magnetic order, of which none was calculated, is likely to be lower.", "In its magnetic order, a distortion strains the crystal by up to 0.2% and shifts atoms by up to 0.03 Å, which is averaged out in the structure that is given."]}, "run_times": {"this_property": ["r²SCAN single point with independent-particle optics (9 atoms, 896 k-points, 121 bands, k·p interpolation between the k-points, spin-polarised): 1.9 min on 16 vCPUs (Intel Xeon)."]}}